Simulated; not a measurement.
{"formula": "VOBr2", "space_group": "Immm", "property": "magnetic ground state among collinear orders", "method": {"name": "r²SCAN+U+rVV10 (U = 1 eV on V)", "program": "dft", "known_error": "On oxides and halides with a U in our tests, it told rightly whether a magnet has a net moment or is an antiferromagnet in 158 of 184, missed measured ordered moments by 0.3 μB on average, and gave an order to 10 of 11 that really have none. Its competing phases and elements may have used one too. Put on one zero, their energies agreed within 0.13 meV per atom in nine of ten, but about one magnetic run in fifty ended in another state."}, "notes": ["The moments are spins alone, and a site's is that within a sphere whose radius is about 0.4 of its atom's shortest bond.", "A real form can lie above another if it is made at high pressure or temperature. DFT can also misrank two forms, as r²SCAN puts rutile above anatase, and hcp Co above bcc.", "In our tests on five chlorides and bromides, the gap in r²SCAN with a U was up to 1.5 eV too narrow.", "A U can give moments to a compound with one d electron that really has none, as it does the metal SrVO₃, and VO₂, whose ions really pair."], "caution": "Some of these results are doubtful; see the notes after them.", "values": {"magnetic_order": "ferromagnetic", "kind_of_order_is_decided_in_this_method": false, "net_moment_μB_per_formula_unit": 1.0, "magnetisation_T": 0.14, "site_moments_μB": {"V": 0.86, "O": -0.14, "Br": -0.03}, "list_of_orders": [{"order": "parallel spins", "energy_meV_per_magnetic_atom": 0}, {"order": "spins opposed in none of the V–V pairs at 3.59 Å, none at 3.65 Å and all at 6.87 Å", "energy_meV_per_magnetic_atom": 0.3}, {"order": "spins opposed in none of the V–V pairs at 3.59 Å, all at 3.65 Å and half at 6.87 Å", "energy_meV_per_magnetic_atom": 4.5}, {"order": "spins opposed in half of the V–V pairs at 3.59 Å, none at 3.65 Å and 1/4 at 6.87 Å", "energy_meV_per_magnetic_atom": 8.2}, {"order": "spins opposed in all of the V–V pairs at 3.59 Å, none at 3.65 Å and half at 6.87 Å", "energy_meV_per_magnetic_atom": 13.2}]}, "structure": {"cell": {"a": 3.587, "b": 3.651, "c": 12.743}, "sites": [["V", "2a", 0, 0, 0], ["O", "2b", 0, 0.5, 0.5], ["Br", "4j", 0.5, 0, 0.3606]], "relaxed_in": "r²SCAN+U+rVV10 (U = 1 eV on V)", "starting_structure": "a calculated one from the Materials Project"}, "ground_state": {"method": "r²SCAN+U+rVV10", "program": "dft", "energy_above_hull_meV_per_atom": 26}, "notes_on_the_results": {"notes": ["By their coarse meshes of k-points, the list's energies can be several meV off.", "The crystal lies 26 meV per atom above another structure of this formula, one built by analogy with a form of NbOBr₂, in space group Imm2.", "The magnetic order is undecided, since the lowest states are too close to rank with confidence. One of them has opposed spins and no net moment, and the values are for another. The pairs that O bridges at over 140° are V–O–V at 3.59 Å (180°).", "This is the lowest state found from seven collinear starts. The list's distances and energies, per V, are from rougher runs with fewer k-points, on the structure relaxed from parallel spins. With the full k-points, and relaxed only where that promised a gain, the best other state lies 0.3 meV per V higher. The list leaves out further states, from +14.4 up.", "The electrons with a U may settle in several states, and this is the lowest that a search found in this cell."]}}